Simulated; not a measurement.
{"formula": "Y2ScZr", "space_group": "Amm2", "property": "magnetic ground state among collinear orders", "method": {"name": "r²SCAN", "program": "dft", "known_error": "On metals with no moment on V to Ni or in an f shell in our tests, it told rightly whether a magnet has a net moment or is an antiferromagnet in 4 of 7, gave moments to 7 of 18 that have no magnetic order, and made weak magnets' moments several times too large. Its competing phases and elements may have used any of our builds. Put on one zero, their energies agreed within 0.13 meV per atom in nine of ten, but about one magnetic run in fifty ended in another state."}, "notes": ["The moments are spins alone, and a site's is that within a sphere whose radius is about 0.4 of its atom's shortest bond.", "A label such as Y1 counts that element's sites, in the structure's order.", "r²SCAN can give a metal moments that are too large, or that the real one lacks, and can choose the wrong order."], "caution": "Some of these results are doubtful; see the notes after them.", "values": {"magnetic_order": "antiferromagnetic", "kind_of_order_is_decided_in_this_method": true, "net_moment_μB_per_formula_unit": 0.0, "site_moments_μB": {"Y1": [0.08, -0.08], "Y2": [0.17, -0.17], "Sc": [0.07, -0.07], "Zr": [0.37, -0.37]}, "list_of_orders": [{"order": "the ground state's order (spins opposed in all of the Y2–Zr pairs at 3.38 Å, none of the Zr–Zr pairs at 3.42 Å and none of the Y2–Zr pairs at 3.43 Å)", "energy_meV_per_magnetic_atom": -4.0}, {"order": "parallel spins (0.1 μB on Y)", "energy_meV_per_magnetic_atom": 0}, {"order": "spins opposed in all of the Y2–Zr pairs at 3.38 Å, half of the Zr–Zr pairs at 3.42 Å and none of the Y2–Zr pairs at 3.43 Å (0.2 μB on only half of the Y)", "energy_meV_per_magnetic_atom": 3.0}]}, "structure": {"cell": {"a": 5.243, "b": 3.422, "c": 12.703}, "sites": [["Y", "2a", 0, 0, 0], ["Y", "2b", 0.5, 0, 0.3378], ["Sc", "2a", 0, 0, 0.7251], ["Zr", "2b", 0.5, 0, 0.608]], "relaxed_in": "r²SCAN", "starting_structure": "a calculated one from the Alexandria database"}, "ground_state": {"method": "r²SCAN", "program": "dft", "energy_above_hull_meV_per_atom": 89}, "notes_on_the_results": {"notes": ["By their coarse meshes of k-points, the list's energies can be several meV off.", "Spins are parallel out to 6.26 Å, and opposed in all of the Zr–Zr pairs at 6.58 Å and in none at 6.84 Å. The spins form alternating (001) layers, 6.4 Å apart.", "This is the lowest state found from eight collinear starts. The list's distances and energies, per Zr, are from rougher runs with fewer k-points, on the structure relaxed from parallel spins. With the full k-points, and relaxed only where that promised a gain, this state lies 4.5 meV per Zr below parallel spins. Relaxing this order promised next to no gain, so its structure is the one to which the parallel start relaxed. The list leaves out the state without moments, which lies at +23."]}}